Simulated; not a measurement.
{"formula": "Ca8Ag2Ga", "space_group": "C2/m", "property": "electric field gradients and quadrupole couplings", "method": {"name": "r²SCAN", "program": "dft", "known_error": "In our tests on 74 crystals, 83 quadrupole couplings of various elements lay typically 10% from the measured ones, and within 25% four times in five, though small ones can be far off."}, "notes": ["The gradients are for atoms at rest. Vzz is the tensor's principal value of largest size. A coupling is the size of eQVzz/h, for the isotope's tabulated quadrupole moment Q (Stone, IAEA, INDC(NDS)-0833, 2021). A site's number counts its element's sites in the structure's order."], "caution": "Some of these results are doubtful; see the notes after them.", "structure": {"cell": {"a": 18.828, "b": 5.28, "c": 7.416, "beta": 107.34}, "sites": [["Ca", "4i", 0.0923, 0, 0.4419], ["Ca", "4i", 0.166, 0, 0.9662], ["Ca", "4i", 0.2961, 0, 0.6842], ["Ca", "4i", 0.4681, 0, 0.2032], ["Ag", "4i", 0.3154, 0, 0.2925], ["Ga", "2a", 0, 0, 0]], "relaxed_in": "r²SCAN", "starting_structure": "a calculated one from the Alexandria database"}, "values": {"sites": {"Ca1": {"Vzz_1e21_V_per_m2": -1.99, "asymmetry": 0.48, "isotope": "43Ca", "quadrupole_coupling_size_MHz": 1.97, "highest_NQR_line_MHz": 0.411}, "Ca2": {"Vzz_1e21_V_per_m2": -1.27, "asymmetry": 0.92, "isotope": "43Ca", "quadrupole_coupling_size_MHz": 1.26, "highest_NQR_line_MHz": 0.245}, "Ca3": {"Vzz_1e21_V_per_m2": -0.4, "asymmetry": 0.36, "isotope": "43Ca", "quadrupole_coupling_size_MHz": 0.397, "highest_NQR_line_MHz": 0.084}, "Ca4": {"Vzz_1e21_V_per_m2": 1.66, "asymmetry": 0.14, "isotope": "43Ca", "quadrupole_coupling_size_MHz": 1.63, "highest_NQR_line_MHz": 0.35}, "Ag": {"Vzz_1e21_V_per_m2": 1.75, "asymmetry": 0.21}, "Ga": {"Vzz_1e21_V_per_m2": 3.35, "asymmetry": 0.41, "Vzz_axis": "at 88° to its shortest bond (to Ca)", "isotope": "69Ga", "quadrupole_coupling_size_MHz": 13.9, "highest_NQR_line_MHz": 7.13}}}, "ground_state": {"method": "r²SCAN", "program": "dft", "energy_above_hull_meV_per_atom": 46, "magnetic_order": "none"}, "notes_on_the_results": {"notes": ["By Löwdin's projections, Ga's p orbital along the axis of Vzz holds 0.99 electrons, and the two across it 1.04 each on average. These counts move charge from anions to cations, so they compare only between sites with like neighbours, and to about 0.03 electron. In our tests an imbalance of under 0.2 electron followed the gradient poorly.", "At Ca1, Ca2, Ca3, Ca4 and Ag, a coarser mesh of k-points may change the gradient by up to a quarter, or by 0.04 × 10²¹ V/m² where it is small.", "Where the asymmetry is near 1, Vzz's sign and axis say little.", "The remaining notes are on the crystal's structure and ground state.", "No moments are counted, by the atomic spheres and the net moment, but the run that gives the ground state's energy is spin-polarised, which the real crystal may not be. Its spin density's absolute value adds up to 0.07 μB per atom. Other results here may be for a state without spin."]}, "run_times": {"this_property": ["r²SCAN single point with electric field gradients, 2 runs (11 atoms): 13 s (240 k-points) and 23 s (576 k-points) on 16 vCPUs (AMD EPYC).", "r²SCAN single point, 2 runs (11 atoms, 240 k-points, spin-polarised): 1.8 to 3.2 min each on 16 vCPUs (AMD EPYC).", "Together these used 89 vCPU-minutes."]}}